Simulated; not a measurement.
{"formula": "Sc5Ge4", "space_group": "Pnma", "property": "electric field gradients and quadrupole couplings", "method": {"name": "r²SCAN", "program": "dft", "known_error": "In our tests on 74 crystals, 83 quadrupole couplings of various elements lay typically 10% from the measured ones, and within 25% four times in five, though small ones can be far off."}, "notes": ["The gradients are for atoms at rest. Vzz is the tensor's principal value of largest size. A coupling is the size of eQVzz/h, for the isotope's tabulated quadrupole moment Q (Stone, IAEA, INDC(NDS)-0833, 2021). A site's number counts its element's sites in the structure's order."], "caution": "Some of these results are doubtful; see the notes after them.", "structure": {"cell": {"a": 7.159, "b": 13.774, "c": 7.228}, "sites": [["Sc", "4c", 0.2119, 0.25, 0.0025], ["Sc", "8d", 0.0321, 0.1007, 0.6764], ["Sc", "8d", 0.1213, 0.6193, 0.8384], ["Ge", "4c", 0.0791, 0.25, 0.3804], ["Ge", "4c", 0.3396, 0.25, 0.6413], ["Ge", "8d", 0.2192, 0.0433, 0.0317]], "relaxed_in": "r²SCAN", "starting_structure": "a calculated one from the Materials Project"}, "values": {"sites": {"Sc1": {"Vzz_1e21_V_per_m2": 0.78, "asymmetry": 0.42, "Vzz_axis": "along b (towards a neighbouring Ge)", "isotope": "45Sc", "quadrupole_coupling_size_MHz": 4.17, "highest_NQR_line_MHz": 0.877}, "Sc2": {"Vzz_1e21_V_per_m2": 2.0, "asymmetry": 0.4, "Vzz_axis": "at 86° to its shortest bond (to Ge)", "isotope": "45Sc", "quadrupole_coupling_size_MHz": 10.6, "highest_NQR_line_MHz": 2.25}, "Sc3": {"Vzz_1e21_V_per_m2": 1.15, "asymmetry": 0.23, "Vzz_axis": "at 68° to its shortest bond (to Ge)", "isotope": "45Sc", "quadrupole_coupling_size_MHz": 6.1, "highest_NQR_line_MHz": 1.3}, "Ge1": {"Vzz_1e21_V_per_m2": 8.72, "asymmetry": 0.12, "isotope": "73Ge", "quadrupole_coupling_size_MHz": 41.3, "highest_NQR_line_MHz": 6.88}, "Ge2": {"Vzz_1e21_V_per_m2": 10.4, "asymmetry": 0.21, "isotope": "73Ge", "quadrupole_coupling_size_MHz": 49.2, "highest_NQR_line_MHz": 8.16}, "Ge3": {"Vzz_1e21_V_per_m2": -5.42, "asymmetry": 0.86, "isotope": "73Ge", "quadrupole_coupling_size_MHz": 25.7, "highest_NQR_line_MHz": 4.02}}}, "ground_state": {"method": "r²SCAN", "program": "dft", "energy_above_hull_meV_per_atom": 0, "magnetic_order": "none"}, "notes_on_the_results": {"notes": ["At Ge1, Ge2 and Ge3, a coarser mesh of k-points may change the gradient by up to a quarter, or by 0.04 × 10²¹ V/m² where it is small.", "Where the asymmetry is near 1, Vzz's sign and axis say little."]}, "run_times": {"this_property": ["r²SCAN single point with electric field gradients, 2 runs (36 atoms): 32 s (72 k-points) and 42 s (144 k-points) on 16 vCPUs (AMD EPYC)."]}}